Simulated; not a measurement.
{"series": "Ions by the loss of PMe3 from MoClₙ(PMe3)2, in the gas", "what_changes": "the number of Cl ligands, n", "about": "These values are gathered from the members' own records, and the series may have further members that aren't given here. A pair of members is compared in the methods that have both. The methods disagree on it if two put it in opposite orders, each by more than any stated margin, and it's otherwise too close to tell if one is within that margin. Signs are counted likewise. A percentage is null where the mean size is within the margin. Agreement between methods doesn't show that they're right.", "quantities": [{"quantity": "the threshold at 0 K of dissociative ionisation, in eV", "methods_and_checks": ["A threshold is the least energy that an electron has to bring for the parts at rest, with no barrier or resonance calculated, and a negative one means that the step gives out energy. Single points in PySCF, in a triple-zeta basis with diffuse functions (quadruple zeta for CCSD(T)), on ωB97X-D3(BJ) structures, with a shared spin–orbit shift and, unless the value is vertical, zero-point energy. A member may never have been made. Each ion has the lowest form that any start reached. Other isomers weren't searched for, and may lie lower. The check that follows covers only the members that are marked as within it. On 16 measured thresholds of dissociative ionisation (of halomethanes, three hydrides and three carbonyls), ωB97M-V is off by a mean of 0.25 eV (2.1%), which passes the limit of 3% that was set beforehand, as do its trends."], "members": [{"member": "e⁻ + Mo(PMe3)2 → Mo(PMe3)⁺ + PMe3 + 2 e⁻", "ωB97M-V": 5.95, "PBE0-D3(BJ)": 5.77, "r²SCAN-D4": 5.71, "B2GP-PLYP-D3(BJ)": 6.04}, {"member": "e⁻ + MoCl(PMe3)2 → MoCl(PMe3)⁺ + PMe3 + 2 e⁻", "ωB97M-V": 7.34, "PBE0-D3(BJ)": 7.41, "r²SCAN-D4": 7.36, "B2GP-PLYP-D3(BJ)": 7.59}, {"member": "e⁻ + MoCl2(PMe3)2 → MoCl2(PMe3)⁺ + PMe3 + 2 e⁻", "note": "The methods disagree on the spin of MoCl2(PMe3)2: the triplet is lower in r²SCAN-D4 and B2GP-PLYP-D3(BJ), by up to 0.11 eV. The relaxed MoCl2(PMe3)2 is taken as the quintet in every method.", "ωB97M-V": 8.39, "PBE0-D3(BJ)": 8.35, "r²SCAN-D4": 8.12, "B2GP-PLYP-D3(BJ)": 8.39}, {"member": "e⁻ + MoCl3(PMe3)2 → MoCl3(PMe3)⁺ + PMe3 + 2 e⁻", "ωB97M-V": 8.15, "PBE0-D3(BJ)": 8.09, "r²SCAN-D4": 7.83, "B2GP-PLYP-D3(BJ)": 8.06}, {"member": "e⁻ + MoCl4(PMe3)2 → MoCl4(PMe3)⁺ + PMe3 + 2 e⁻", "ωB97M-V": 9.51, "PBE0-D3(BJ)": 9.35, "r²SCAN-D4": 9.07, "B2GP-PLYP-D3(BJ)": 9.29}], "agreement": {"margin": 0.05, "all methods": {"on_each_member's_sign": {"agree": 5, "disagree": 0}, "on_each_pair's_order": {"agree": 10, "disagree": 0}}, "PBE0-D3(BJ) against ωB97M-V": {"on_each_member's_sign": {"agree": 5, "disagree": 0}, "on_each_pair's_order": {"agree": 10, "disagree": 0}, "mean_difference": -0.074, "mean_absolute_difference_as_percent_of_the_mean_size": 1.3, "mean_absolute_difference_in_changes_between_members_as_percent_of_their_mean_size": 7.6}, "r²SCAN-D4 against ωB97M-V": {"on_each_member's_sign": {"agree": 5, "disagree": 0}, "on_each_pair's_order": {"agree": 10, "disagree": 0}, "mean_difference": -0.25, "mean_absolute_difference_as_percent_of_the_mean_size": 3.3, "mean_absolute_difference_in_changes_between_members_as_percent_of_their_mean_size": 12.2}, "B2GP-PLYP-D3(BJ) against ωB97M-V": {"on_each_member's_sign": {"agree": 5, "disagree": 0}, "on_each_pair's_order": {"agree": 10, "disagree": 0}, "mean_difference": 0.006, "mean_absolute_difference_as_percent_of_the_mean_size": 1.7, "mean_absolute_difference_in_changes_between_members_as_percent_of_their_mean_size": 13.7}}}, {"quantity": "the threshold at 0 K of dissociative attachment, with the electron on what remains, in eV", "methods_and_checks": ["A threshold is the least energy that an electron has to bring for the parts at rest, with no barrier or resonance calculated, and a negative one means that the step gives out energy. Single points in PySCF, in a triple-zeta basis with diffuse functions (quadruple zeta for CCSD(T)), on ωB97X-D3(BJ) structures, with a shared spin–orbit shift and, unless the value is vertical, zero-point energy. A member may never have been made. Each ion has the lowest form that any start reached. Other isomers weren't searched for, and may lie lower. Thresholds of attachment aren't checked against measurements."], "members": [{"member": "e⁻ + Mo(PMe3)2 → Mo(PMe3)⁻ (as loosely held pieces) + PMe3", "note": "Mo(PMe3)⁻ has 1 stretched or broken Mo–P bond (5.03 Å). Without the long bond, its pieces are Mo (Hirshfeld charge -0.84) and C3H9P (Hirshfeld charge -0.16). So this value isn't comparable with an intact ion's.", "ωB97M-V": 0.65, "PBE0-D3(BJ)": 0.77, "r²SCAN-D4": 0.64, "B2GP-PLYP-D3(BJ)": 0.99}, {"member": "e⁻ + MoCl(PMe3)2 → MoCl(PMe3)⁻ + PMe3", "note": "In the reference determinant of B2GP-PLYP-D3(BJ), MoCl(PMe3)⁻ is a mixture of spins (⟨S²⟩ is 6.79, against 6.00 for a pure quintet), which makes B2GP-PLYP-D3(BJ) less sure. In B2GP-PLYP-D3(BJ), MoCl(PMe3)⁻ slid away from the electronic state that it started in.", "ωB97M-V": 0.45, "PBE0-D3(BJ)": 0.75, "r²SCAN-D4": 0.67, "B2GP-PLYP-D3(BJ)": 1.03}, {"member": "e⁻ + MoCl2(PMe3)2 → MoCl2(PMe3)⁻ + PMe3", "note": "The methods disagree on the spin of MoCl2(PMe3)2: the triplet is lower in r²SCAN-D4 and B2GP-PLYP-D3(BJ), by up to 0.11 eV. The relaxed MoCl2(PMe3)2 is taken as the quintet in every method. The methods disagree on the spin of MoCl2(PMe3)⁻: the quartet is lower in B2GP-PLYP-D3(BJ), by up to 0.13 eV. The relaxed MoCl2(PMe3)⁻ is taken as the sextet in every method.", "ωB97M-V": 0.62, "PBE0-D3(BJ)": 0.74, "r²SCAN-D4": 0.56, "B2GP-PLYP-D3(BJ)": 0.82}, {"member": "e⁻ + MoCl3(PMe3)2 → MoCl3(PMe3)⁻ + PMe3", "ωB97M-V": -0.76, "PBE0-D3(BJ)": -0.51, "r²SCAN-D4": -0.55, "B2GP-PLYP-D3(BJ)": -0.44}, {"member": "e⁻ + MoCl4(PMe3)2 → MoCl4(PMe3)⁻ + PMe3", "ωB97M-V": -1.49, "PBE0-D3(BJ)": -1.17, "r²SCAN-D4": -1.19, "B2GP-PLYP-D3(BJ)": -1.06}], "agreement": {"margin": 0.05, "all methods": {"on_each_member's_sign": {"agree": 5, "disagree": 0}, "on_each_pair's_order": {"agree": 7, "disagree": 1, "too_close_to_tell": 2}}, "PBE0-D3(BJ) against ωB97M-V": {"on_each_member's_sign": {"agree": 5, "disagree": 0}, "on_each_pair's_order": {"agree": 7, "disagree": 0, "too_close_to_tell": 3}, "mean_difference": 0.222, "mean_absolute_difference_as_percent_of_the_mean_size": 28.0, "mean_absolute_difference_in_changes_between_members_as_percent_of_their_mean_size": 10.2}, "r²SCAN-D4 against ωB97M-V": {"on_each_member's_sign": {"agree": 5, "disagree": 0}, "on_each_pair's_order": {"agree": 7, "disagree": 1, "too_close_to_tell": 2}, "mean_difference": 0.132, "mean_absolute_difference_as_percent_of_the_mean_size": 20.2, "mean_absolute_difference_in_changes_between_members_as_percent_of_their_mean_size": 16.8}, "B2GP-PLYP-D3(BJ) against ωB97M-V": {"on_each_member's_sign": {"agree": 5, "disagree": 0}, "on_each_pair's_order": {"agree": 7, "disagree": 1, "too_close_to_tell": 2}, "mean_difference": 0.374, "mean_absolute_difference_as_percent_of_the_mean_size": 47.1, "mean_absolute_difference_in_changes_between_members_as_percent_of_their_mean_size": 15.4}}}]}